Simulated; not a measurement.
{"formula": "Ti6VGa5", "space_group": "P2/m", "property": "Bader charges", "method": {"name": "r²SCAN, with Bader's analysis of the density", "program": "our DFT code", "known_error": "In our tests on over 100 crystals, our DFT code's and VASP's mean charges of an element differed by 0.01 e in the median, and by about 0.3 e at most, in perchlorates, where our DFT code's match a calculation with all the electrons."}, "notes": ["Sites are numbered by element in the order of the structure's list, and are given only where an element's atoms differ by 0.05 e or more.", "A Bader charge is not an oxidation state: in a salt it's usually smaller, and in an alloy it also counts how the atoms share the space.", "Our own script averages the atoms' charges, and gives any maximum of the density on a bond between two like atoms of a non-metal or metalloid to those atoms.", "Electrons between the atoms, as in an electride, count as an atom's unless the density has a maximum there.", "The remaining notes are on the crystal's structure and ground state.", "r²SCAN can give a metal moments that are too large, or that the real one lacks, and can choose the wrong order."], "structure": {"cell": {"a": 4.804, "b": 5.65, "c": 6.917, "beta": 92.78}, "sites": [["Ti", "2i", 0, 0.2454, 0], ["Ti", "4o", 0.3402, 0.2469, 0.6688], ["V", "1d", 0.5, 0, 0], ["Ga", "1e", 0.5, 0.5, 0], ["Ga", "2m", 0.1708, 0, 0.3274], ["Ga", "2n", 0.1617, 0.5, 0.337]], "relaxed_in": "r²SCAN", "starting_structure": "a calculated one from the Alexandria database"}, "values": {"mean_charges_e": {"Ti": 0.94, "V": -0.1, "Ga": -1.1}, "charges_of_unlike_sites_e": {"Ga1": -1.22, "Ga2": -1.12, "Ga3": -1.02}, "mean_basin_volumes_Å3": {"Ti": 12.1, "V": 15.6, "Ga": 19.8}}, "ground_state": {"method": "r²SCAN", "program": "our DFT code", "energy_above_hull_meV_per_atom": 48, "magnetic_order": "antiferromagnetic"}, "run_times": {"this_property": ["Our DFT code, r²SCAN single point with Bader charges (24 atoms, 240 k-points, spin-polarised): 1.7 min on 16 vCPUs (AMD EPYC)."]}}